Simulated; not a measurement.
{"formula": "SrAgScTe3", "space_group": "C2/m", "property": "relaxed structure and formation energy", "method": {"name": "r²SCAN+rVV10", "program": "dft"}, "notes": ["A learned potential took the relaxation's first steps, and DFT finished it. No distortion of lower symmetry was looked for, except any that an order of spins or orbitals brings, so the crystal may be unstable against one.", "The values with spin–orbit coupling rest on a further run, with no atom moved. All the others leave it out.", "The hull is built from a list of measured and predicted phases of these elements, in the same method. Most of those were relaxed by a learned potential and then loosely by DFT, which in a few left the potential's cell as it was.", "In our tests the cohesive energies of 22 transition metals missed by 0.4 eV per atom on average, and a compound carries its elements' errors in proportion.", "A label such as Te1 counts that element's sites, in the structure's order.", "r²SCAN+rVV10 puts Cu's and Ag's filled d levels too high, so such a compound's gap is typically 0.6 to 1.1 eV too narrow, and can close.", "With spin–orbit coupling a gap in r²SCAN+rVV10 is usually too narrow, so it needn't be nearer the real one than the gap without."], "caution": "Some of these results are doubtful; see the notes after them.", "values": {"formation_energy_eV_per_atom": -1.261, "energy_above_hull_meV_per_atom": 56, "cohesive_energy_eV_per_atom": 4.07, "band_gap_eV": 0.42, "gap_is_direct": false, "least_direct_gap_eV": 0.57, "density_g_per_cm3": 5.82, "volume_Å3_per_atom": 29.63, "magnetic_order": "none", "formation_energy_with_spin_orbit_eV_per_atom": -1.253, "band_gap_with_spin_orbit_eV": 0.31, "least_direct_gap_with_spin_orbit_eV": 0.54, "dimensions_of_bonding": 3, "is_polar": false, "nearest_neighbours_Å": {"Ag–Te": 2.8, "Sc–Te": 2.93, "Sr–Te": 3.25}, "neighbours": {"Ag": "4 Te (2 at 2.80 and 2 at 2.84 Å) [AgTe₄, with angles of 96, 98, 109 and 122°]", "Sr": "7 Te at 3.25 to 3.43 Å", "Sc": "6 Te at 2.93 to 3.07 Å [ScTe₆ octahedron, angles 83 to 99°]", "Te1": "2 Ag at 2.80 Å (180° apart) and 4 Sr at 3.25 Å", "Te2": "4 Ag at 2.84 Å and 2 Sc at 3.07 Å", "Te3": "3 Sc (2 at 2.93 and 1 at 2.99 Å) and 2 Sr at 3.36 Å", "Te4": "1 Ag at 2.80 Å, 2 Sc at 2.96 Å and 3 Sr (2 at 3.41 and 1 at 3.43 Å)"}, "shortest_distances_of_other_pairs_Å": {"Ag–Sc": 3.6, "Ag–Ag": 3.72, "Ag–Sr": 3.97}, "lowest_mixture_of_other_formulas": [{"formula": "SrSc2Te4", "space_group": "Pnma", "share_of_atoms": 0.583, "formation_energy_eV_per_atom": -1.62, "structure_is_from": "the Materials Project"}, {"formula": "Ag2Te", "space_group": "P2_1/c", "share_of_atoms": 0.25, "formation_energy_eV_per_atom": -0.081, "structure_is_from": "the Materials Project"}, {"formula": "SrTe", "space_group": "Fm-3m", "share_of_atoms": 0.167, "formation_energy_eV_per_atom": -2.04, "structure_is_from": "the Materials Project"}], "energy_above_that_mixture_meV_per_atom": 44}, "structure": {"cell": {"a": 19.063, "b": 4.287, "c": 8.899, "beta": 102.07}, "sites": [["Ag", "4i", 0.0364, 0, 0.7107], ["Sr", "4i", 0.369, 0, 0.9276], ["Sc", "4i", 0.3352, 0, 0.4137], ["Te", "2a", 0, 0, 0], ["Te", "2d", 0, 0.5, 0.5], ["Te", "4i", 0.1754, 0, 0.3678], ["Te", "4i", 0.1853, 0, 0.8206]], "relaxed_in": "r²SCAN+rVV10", "before_relaxation": {"source": "a calculated one from the Open Quantum Materials Database", "space_group": "C2/m", "cell": {"a": 19.185, "b": 4.307, "c": 8.951, "beta": 101.88}, "sites": [["Ag", "4i", 0.0387, 0, 0.7116], ["Sr", "4i", 0.3695, 0, 0.9273], ["Sc", "4i", 0.3347, 0, 0.4124], ["Te", "2a", 0, 0, 0], ["Te", "2d", 0, 0.5, 0.5], ["Te", "4i", 0.1751, 0, 0.369], ["Te", "4i", 0.1872, 0, 0.8225]]}}, "notes_on_the_results": {"notes": ["With a gap as narrow as this crystal's, r²SCAN+rVV10 can put the wrong valley lowest, as it does in Ge.", "Through its 4 Te, Ag shares edges with 1 Ag, 2 Sr and 2 Sc, and corners with 5 Ag (Ag–Te–Ag 98 to 180°), 3 Sr and 2 Sc. Through its 7 Te, Sr shares faces with 2 Sr, edges with 2 Ag, 3 Sr and 4 Sc, and corners with 3 Ag, 2 Sr and 4 Sc. Through its 6 Te, Sc shares edges with 2 Ag, 4 Sr and 4 Sc, and corners with 2 Ag, 4 Sr and 1 Sc (Sc–Te–Sc 180°).", "The formation energy is relative to fcc Ag, fcc Sr (ferromagnetic in r²SCAN+rVV10, unlike the real metal; the moments lower that metal by about 8 meV per Sr atom), hcp Sc (ferromagnetic in r²SCAN+rVV10, unlike the real metal; the moments lower that metal by about 40 meV per Sc atom) and trigonal Te.", "The crystal lies 56 meV per atom above another structure of this formula, one from OQMD in space group Pnma. That structure has a formation energy of −1.317 eV per atom and 29.0 Å³ per atom, and is listed with 24 atoms in its primitive cell. On its own mesh of k-points, that structure's gap is 0.7 eV in r²SCAN+rVV10 (a full calculation, which looks between those k-points, may find it up to 1 eV narrower, or closed).", "No moments survive from a start with parallel spins.", "The band gap is indirect, from Γ to the zone-boundary point k = (1, 0, 0). The least direct gap lies at the zone-boundary point k = (1, 0, 0). Here k is in the reciprocal axes of the conventional cell."], "on_the_method": {"known_error": "On compounds with a large volume per atom in our tests, it missed measured formation enthalpies by 0.06 eV per atom and volumes by 1.7% on average. Its competing phases and elements may have used any of our builds. Put on one zero, their energies agreed within 0.13 meV per atom in nine of ten, but about one magnetic run in fifty ended in another state."}}, "run_times": {"relaxation_and_ground_state": ["The learned potential PET-MAD, first guess at the structure, which DFT may not use (12 atoms): 11 s on 4 vCPUs (AMD EPYC).", "r²SCAN+rVV10 single point, 2 runs (12 atoms): 11 s (36 k-points) and 32 s (24 k-points, spin-polarised) on 4 vCPUs (Intel Xeon).", "r²SCAN+rVV10 single point, 2 runs (12 atoms): 12 s (160 k-points) and 13 s (120 k-points) on 16 vCPUs (Intel Xeon).", "r²SCAN+rVV10 relaxation (12 atoms, 60 k-points, 5 steps): 12 s on 16 vCPUs (Intel Xeon).", "r²SCAN+rVV10 single point with band energies, 3 runs (12 atoms, 80 k-points): from 14 s (bands at 22 k-points) to 30 s (bands at 146 k-points) on 16 vCPUs (Intel Xeon), summing to 60 s.", "r²SCAN+rVV10+SOC single point with band energies, 2 runs (12 atoms, 36 k-points): 16 s (bands at 12 k-points) and 26 s (with a search for the band edges over many further k-points) on 16 vCPUs (Intel Xeon).", "Together these used 41 vCPU-minutes."]}}